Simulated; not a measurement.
{"material": "amorphous SiO₂/largely crystalline HfO₂ with an oxide layer of 75% Mo and 25% V", "family": "dipole layers between amorphous silica and largely crystalline hafnia", "design": {"dopant": "V", "codopant": "Mo", "share": 75}, "added_cations_1e14_per_cm2": {"Mo": 5.44, "V": 1.81}, "method": "Learned potentials made this structure. NEP89 quenched the two films, and PET-MAD relaxed them, and then, with every mass set to 25 u, melted the middle of the stack at 5000 K, held it at 3200 K for 4.5 ps, cooled it to 1400 K in 9 ps and then to 100 K, and relaxed it. r²SCAN at 500 eV (PAW, Γ point, dipole correction) then relaxed it for up to 12 steps, towards 0.12 eV/Å. Atoms tagged 0 stayed where the potentials put them, and those tagged 2 moved as one body. The undoped stacks' and crystalline oxides' values were calculated beforehand in the DFT code, with the same PAW files. A threshold shift is the vacuum step of a blank, which is the same stack with a layer of HfO₂, less this stack's.", "check_against_measurements": "This method missed its check: for six elements, differences between mean shifts were 0.32 V off, where 0.25 was allowed and predicting no change gives 0.44. That supports a large change's direction, and not its size. The other quantities are unchecked. No measured shift was compared for Mo. No measured shift was compared for V.", "limits": "There is no silicon channel, gate metal or fixed charge, and the layer was put at the interface by hand. The potentials have no explicit long-range electrostatics. PET-MAD's energies favour large dipoles more than r²SCAN's do, so it probably exaggerates differences between layers. The slab's free faces can set its gap. The melt's height is fixed by an assumed volume for each oxide, which the added thickness mostly repeats.", "note": "This is one small glass. Its step scatters from glass to glass by 0.6 to 1.2 V, depending on the layer, so only the mean of many is a prediction. A state's shares are as the DFT code divides it among the atoms, and another division would give other shares.", "zero_of_the_shifts": "The blank only adds HfO₂ to HfO₂, which should shift nothing, yet its vacuum step lies 0.26 ± 0.05 V from that of the stack with no layer, for an unknown cause. So the zero of these shifts is unsure by about that much, and those from the blank were mostly more negative than the measured ones. This layer's mean shift is negative from the blank and positive from the stack with no layer, so the calculation doesn't show which way it moves a threshold.", "threshold_shift_of_all_cells_V": {"mean": -0.216, "standard_error": 0.086, "cells": 121, "mean_from_the_stack_with_no_layer": 0.033}, "r2SCAN": {"vacuum_step_hafnia_less_silica_eV": -1.568, "slab_gap_eV": 2.538, "highest_filled_state_shares": {"O": 0.96, "Si": 0.0, "Hf": 0.03, "V": 0.0, "Mo": 0.0}, "lowest_empty_state_shares": {"O": 0.31, "Si": 0.0, "Hf": 0.02, "V": 0.5, "Mo": 0.17}, "threshold_shift_V": -0.435, "largest_force_left_eV_per_angstrom": 0.115, "dopants": {"Mo": {"effective_coordination_number": 4.08, "oxygen_bond_angstrom": 1.799, "share_of_its_oxygens_on_Si": 0.15, "share_of_its_oxygens_on_Hf": 0.67}, "V": {"effective_coordination_number": 3.7, "oxygen_bond_angstrom": 1.733, "share_of_its_oxygens_on_Si": 0.33, "share_of_its_oxygens_on_Hf": 0.33}}, "Si_O_Si_bridges": 42, "oxygens_on_one_Si": 12, "O_O_bonds": 0}, "structure_from_the_learned_potentials": {"cell_angstrom": [10.5, 10.5, 31.0], "elements": "O O Si O Si Si Si O O O O Si O O O O O O O Si O Si O Si O Si Si O O Si O Si O O O O O Si O O Si O Si Si O O Si O O O O Si Si O O O Si O Si O O O O O O O O Si O Si Si O Hf O O Hf O Hf O O Hf O Hf O O O O O Hf Hf O O Hf O O O O Hf O O Hf O O O O O O O Hf Hf O O O O Hf O Hf O Hf Hf O O Hf Hf Hf O O Hf O O Hf O Hf O O O O Hf O Hf O O O O O V O O O O O O O O O O O O O Mo Mo O O Mo Mo O O O O Mo V O O O Mo", "tags": "0111000110110110100101010110110110111100010001011111101100011000100111012211111112222121122112112121121111221221212222211222112122222111221121211111111111111111111111111111111", "positions_angstrom": [[1.367, 3.552, 9.104], [8.614, 3.385, 12.612], [6.851, 4.9, 9.616], [3.045, 3.708, 13.746], [2.68, 0.043, 7.309], [1.785, 3.06, 7.608], [7.221, 2.867, 5.993], [2.316, 10.2, 15.106], [8.732, 9.098, 10.995], [1.906, 1.447, 7.541], [6.061, 9.934, 11.251], [4.926, 8.994, 11.924], [5.672, 4.278, 8.696], [1.704, 5.876, 12.868], [0.222, 4.979, 10.907], [3.459, 10.0, 8.655], [7.14, 7.983, 20.129], [0.466, 3.497, 6.683], [2.461, 7.602, 8.634], [3.268, 0.359, 13.928], [6.526, 1.433, 5.592], [7.127, 1.362, 18.828], [8.234, 2.994, 7.345], [7.54, 10.136, 10.608], [9.153, 5.465, 6.615], [5.792, 6.164, 12.201], [7.592, 2.542, 11.604], [6.089, 9.77, 6.826], [8.089, 1.147, 10.916], [1.73, 9.872, 16.579], [8.081, 5.749, 8.933], [10.355, 9.061, 10.902], [2.651, 4.035, 11.241], [5.876, 3.805, 6.206], [2.205, 1.14, 12.997], [0.324, 7.609, 11.445], [6.154, 5.942, 10.645], [1.176, 3.683, 10.673], [10.291, 7.312, 7.928], [7.688, 7.738, 7.403], [4.943, 3.433, 7.516], [10.132, 1.399, 13.782], [8.811, 6.591, 7.736], [9.366, 3.856, 6.463], [3.839, 0.305, 6.161], [3.858, 8.475, 10.797], [5.399, 0.698, 6.558], [4.338, 5.59, 12.544], [9.488, 5.932, 12.977], [6.892, 5.405, 13.103], [4.076, 9.723, 13.088], [0.308, 6.124, 12.058], [8.364, 4.843, 13.369], [5.242, 8.067, 8.616], [7.385, 3.62, 10.432], [0.559, 2.372, 11.403], [3.756, 8.474, 9.187], [8.5, 3.417, 5.073], [6.584, 8.789, 7.993], [9.123, 7.353, 17.695], [8.665, 0.823, 18.53], [1.533, 9.385, 7.012], [3.312, 3.668, 7.306], [7.314, 9.8, 9.042], [6.317, 2.112, 12.516], [0.505, 9.265, 9.405], [5.182, 1.82, 7.748], [0.669, 1.181, 12.515], [5.404, 3.687, 15.832], [2.936, 4.844, 12.605], [1.046, 8.33, 8.191], [0.385, 10.252, 11.837], [8.526, 9.617, 24.392], [5.028, 0.552, 25.92], [3.05, 9.523, 17.455], [10.478, 1.925, 18.733], [8.376, 9.484, 22.188], [6.632, 7.229, 21.816], [8.13, 1.684, 21.825], [0.565, 5.878, 19.048], [10.035, 2.596, 21.783], [10.273, 5.485, 24.111], [1.522, 4.366, 24.396], [3.276, 0.229, 24.108], [3.274, 5.476, 24.102], [8.567, 4.37, 14.913], [10.276, 0.234, 24.1], [6.663, 5.412, 20.926], [4.543, 5.206, 20.583], [6.776, 6.952, 25.493], [1.524, 0.551, 25.921], [7.138, 5.432, 17.747], [6.894, 7.319, 18.243], [1.521, 2.993, 25.871], [3.335, 8.552, 19.812], [10.329, 8.983, 19.381], [5.021, 2.994, 25.875], [9.453, 9.528, 17.642], [3.274, 2.95, 23.914], [4.675, 6.963, 21.702], [6.858, 3.384, 21.729], [8.523, 5.804, 25.927], [9.977, 7.056, 21.251], [3.498, 3.056, 20.655], [2.642, 5.494, 20.081], [8.596, 4.137, 22.34], [10.274, 8.207, 23.914], [6.775, 8.206, 23.91], [6.121, 3.787, 17.746], [10.276, 6.955, 25.499], [5.025, 5.803, 25.916], [4.976, 6.729, 19.081], [10.276, 2.958, 23.913], [5.019, 4.233, 22.317], [3.276, 6.949, 25.489], [3.275, 8.202, 23.906], [10.276, 1.701, 25.494], [6.777, 0.233, 24.103], [6.776, 1.699, 25.498], [3.336, 8.699, 21.774], [6.913, 2.856, 19.634], [8.526, 0.551, 25.92], [1.525, 9.616, 24.392], [3.275, 1.699, 25.499], [10.223, 9.415, 21.255], [5.406, 1.702, 22.09], [8.524, 8.246, 25.866], [6.718, 0.215, 21.685], [5.024, 8.244, 25.864], [8.527, 2.993, 25.868], [5.024, 4.361, 24.396], [6.776, 5.48, 24.104], [8.525, 4.368, 24.398], [5.862, 10.363, 15.512], [5.237, 8.034, 17.104], [1.992, 7.021, 21.879], [1.527, 8.245, 25.865], [5.026, 9.615, 24.392], [5.263, 9.358, 22.277], [2.376, 4.688, 18.203], [1.527, 5.804, 25.922], [6.446, 0.241, 19.755], [6.77, 2.954, 23.917], [4.406, 4.269, 18.619], [0.696, 0.368, 17.362], [6.365, 1.146, 14.068], [9.874, 3.318, 19.969], [7.318, 10.271, 13.601], [5.73, 7.734, 12.532], [10.451, 0.86, 20.609], [3.04, 2.059, 16.369], [1.59, 2.003, 22.25], [9.685, 2.492, 16.722], [6.47, 1.824, 17.455], [9.077, 9.872, 15.627], [1.474, 9.46, 22.251], [1.584, 2.986, 18.41], [2.514, 6.858, 17.619], [0.367, 5.67, 16.523], [3.348, 1.913, 21.925], [3.794, 7.959, 18.157], [2.974, 4.702, 16.25], [3.371, 0.319, 21.202], [3.7, 3.293, 15.418], [0.88, 6.005, 21.009], [4.422, 1.475, 14.298], [0.595, 3.603, 14.752], [7.455, 9.149, 17.389], [7.49, 1.99, 14.888], [7.344, 9.345, 15.381], [0.28, 6.876, 17.54], [0.861, 4.517, 21.995], [7.166, 7.697, 15.025], [0.728, 8.524, 16.692], [9.641, 2.804, 14.997]]}, "structure_after_r2SCAN": {"cell_angstrom": [10.5, 10.5, 31.0], "elements": "O O Si O Si Si Si O O O O Si O O O O O O O Si O Si O Si O Si Si O O Si O Si O O O O O Si O O Si O Si Si O O Si O O O O Si Si O O O Si O Si O O O O O O O O Si O Si Si O Hf O O Hf O Hf O O Hf O Hf O O O O O Hf Hf O O Hf O O O O Hf O O Hf O O O O O O O Hf Hf O O O O Hf O Hf O Hf Hf O O Hf Hf Hf O O Hf O O Hf O Hf O O O O Hf O Hf O O O O O V O O O O O O O O O O O O O Mo Mo O O Mo Mo O O O O Mo V O O O Mo", "tags": "0111000110110110100101010110110110111100010001011111101100011000100111012211111112222121122112112121121111221221212222211222112122222111221121211111111111111111111111111111111", "positions_angstrom": [[1.367, 3.552, 9.104], [8.764, 3.427, 12.53], [6.871, 4.871, 9.611], [3.246, 3.717, 13.735], [2.68, 0.043, 7.309], [1.785, 3.06, 7.608], [7.221, 2.867, 5.993], [2.659, 10.126, 15.13], [8.811, 9.118, 10.999], [1.906, 1.447, 7.541], [6.172, 9.976, 11.287], [5.062, 8.973, 11.892], [5.672, 4.278, 8.696], [1.83, 5.897, 12.89], [0.347, 5.007, 10.939], [3.459, 10.0, 8.655], [7.762, 8.043, 20.159], [0.466, 3.497, 6.683], [2.461, 7.602, 8.634], [3.52, 0.33, 13.928], [6.526, 1.433, 5.592], [7.702, 1.443, 18.905], [8.234, 2.994, 7.345], [7.627, 10.153, 10.587], [9.153, 5.465, 6.615], [5.92, 6.16, 12.218], [7.721, 2.542, 11.591], [6.089, 9.77, 6.826], [8.204, 1.159, 10.867], [2.187, 9.863, 16.641], [8.081, 5.749, 8.933], [10.433, 9.085, 10.93], [2.788, 4.108, 11.222], [5.876, 3.805, 6.206], [2.418, 1.087, 13.023], [0.424, 7.645, 11.489], [6.197, 5.898, 10.659], [1.304, 3.719, 10.684], [10.291, 7.312, 7.928], [7.688, 7.738, 7.403], [4.943, 3.433, 7.516], [10.397, 1.452, 13.828], [8.811, 6.591, 7.736], [9.366, 3.856, 6.463], [3.839, 0.305, 6.161], [3.943, 8.486, 10.796], [5.399, 0.698, 6.558], [4.452, 5.658, 12.608], [9.61, 5.949, 13.005], [7.019, 5.39, 13.119], [4.262, 9.668, 13.096], [0.429, 6.152, 12.091], [8.502, 4.831, 13.364], [5.242, 8.067, 8.616], [7.399, 3.58, 10.411], [0.778, 2.392, 11.448], [3.756, 8.474, 9.187], [8.5, 3.417, 5.073], [6.584, 8.789, 7.993], [9.621, 7.368, 17.834], [9.237, 0.886, 18.602], [1.533, 9.385, 7.012], [3.312, 3.668, 7.306], [7.314, 9.8, 9.042], [6.537, 2.069, 12.597], [0.505, 9.265, 9.405], [5.182, 1.82, 7.748], [0.883, 1.185, 12.536], [5.69, 3.52, 15.838], [3.069, 4.878, 12.616], [1.046, 8.33, 8.191], [0.497, 10.286, 11.841], [9.277, 9.638, 24.444], [5.779, 0.574, 25.971], [3.543, 9.562, 17.484], [11.073, 1.973, 18.76], [9.119, 9.538, 22.232], [7.309, 7.3, 21.858], [8.835, 1.746, 21.823], [1.204, 5.942, 19.156], [10.767, 2.656, 21.809], [11.024, 5.506, 24.163], [2.272, 4.387, 24.448], [4.027, 0.25, 24.16], [4.025, 5.498, 24.153], [8.726, 4.343, 14.906], [11.027, 0.256, 24.152], [7.351, 5.485, 20.953], [5.243, 5.244, 20.596], [7.526, 6.974, 25.545], [2.274, 0.572, 25.973], [7.598, 5.44, 17.694], [7.418, 7.313, 18.282], [2.272, 3.015, 25.922], [3.846, 8.532, 19.868], [10.89, 9.047, 19.408], [5.771, 3.016, 25.926], [9.929, 9.558, 17.704], [4.024, 2.972, 23.966], [5.356, 6.988, 21.732], [7.582, 3.459, 21.754], [9.273, 5.826, 25.979], [10.75, 7.174, 21.337], [4.262, 3.064, 20.657], [3.304, 5.523, 20.171], [9.319, 4.186, 22.39], [11.025, 8.229, 23.966], [7.525, 8.227, 23.962], [6.605, 3.778, 17.633], [11.026, 6.976, 25.55], [5.776, 5.825, 25.968], [5.561, 6.799, 19.141], [11.027, 2.98, 23.965], [5.74, 4.274, 22.354], [4.026, 6.971, 25.541], [4.026, 8.224, 23.957], [11.027, 1.723, 25.546], [7.527, 0.255, 24.154], [7.526, 1.721, 25.55], [4.068, 8.724, 21.815], [7.481, 2.943, 19.663], [9.277, 0.573, 25.972], [2.276, 9.638, 24.444], [4.026, 1.721, 25.55], [10.945, 9.458, 21.288], [6.122, 1.733, 22.203], [9.275, 8.268, 25.918], [7.45, 0.268, 21.75], [5.775, 8.266, 25.915], [9.278, 3.014, 25.92], [5.775, 4.383, 24.447], [7.526, 5.502, 24.156], [9.276, 4.39, 24.45], [6.273, 10.393, 15.583], [5.752, 8.025, 17.121], [2.738, 7.015, 22.031], [2.278, 8.266, 25.916], [5.777, 9.637, 24.444], [6.019, 9.353, 22.32], [2.949, 4.745, 18.271], [2.278, 5.825, 25.974], [7.05, 0.321, 19.849], [7.521, 2.976, 23.969], [4.972, 4.344, 18.59], [1.167, 0.379, 17.403], [6.692, 1.107, 14.152], [10.488, 3.358, 20.006], [7.698, 10.278, 13.639], [5.915, 7.74, 12.488], [11.157, 0.922, 20.632], [3.119, 2.043, 16.217], [2.344, 2.058, 22.268], [10.183, 2.589, 16.728], [7.038, 1.82, 17.51], [9.533, 9.884, 15.67], [2.203, 9.477, 22.287], [2.204, 3.022, 18.476], [3.081, 6.89, 17.648], [0.848, 5.69, 16.651], [4.108, 1.95, 21.953], [4.326, 8.018, 18.183], [3.366, 4.662, 16.277], [4.127, 0.345, 21.246], [3.956, 3.24, 15.368], [1.615, 6.062, 21.121], [4.69, 1.417, 14.308], [0.776, 3.798, 14.584], [7.929, 9.173, 17.435], [7.846, 1.974, 14.911], [7.8, 9.384, 15.425], [0.78, 6.898, 17.668], [1.547, 4.537, 22.052], [7.637, 7.748, 15.03], [1.202, 8.517, 16.784], [9.944, 2.876, 15.013]]}, "run_times": ["melt and quench of 2 cells with the learned potential PET-MAD, 64 runs (175 atoms): 3,344 to 6,126 s each on 4 vCPUs (AMD EPYC, Intel Xeon).", "r²SCAN relaxation, 128 runs (175 atoms): 108 to 1,922 s each on 16 vCPUs (AMD EPYC, Intel Xeon).", "HSE06 single point, 3 runs (175 atoms): 608 to 1,364 s each on 16 vCPUs (AMD EPYC, Intel Xeon)."]}